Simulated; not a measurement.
{"formula": "Sc6Ni2N", "space_group": "P2_1/c", "property": "orbital make-up of the electronic states", "method": {"name": "r²SCAN, with Löwdin's projections of the states", "program": "our DFT code", "known_error": "In our tests on 61 crystals, our DFT code and VASP agreed within 0.05 eV on a centre and 1 point on a share nine times in ten, but another choice of orbitals often changes a share by 10 to 60% of itself, and typically moves a centre by 0.1 eV, or by 0.3 for an early metal's d and 0.7 for a metal's p."}, "notes": ["Our DFT code projects the states on free atoms' orbitals, made orthogonal by Löwdin's method, and our own script averages over energy, so counts and shares are approximate.", "A shell's centre is the mean energy of the middle 80% of its filled states, over all its element's atoms, and its marks are the means around their 10% and 90% points. Its count includes its share of the bonds, so a formally empty shell has one too.", "What a shell has below the lowest energy that is counted, as in the 2s bands of N, O and F, is left out, so its count can be short.", "Energies are from the Fermi level, and states are counted down to −12 eV. A shell may have gaps between its marks, so its centre is a mean and needn't be a level. Weight in a distant band can pull a mark far out, and the centre too.", "Densities of states are of both spins, and are converged to about 5%, except beside narrow peaks and in dips. Those at the Fermi level are averaged over about 0.1 eV, so beside a steep edge they take in its tail.", "The rest of the states lies in shells that aren't named, such as most elements' outer s, or in no orbital, as between the atoms. Most metals' empty p shells aren't projected on, so their neighbours' counts and shares take in part of that weight.", "The d shell of Sc is wide enough to take in part of the neighbours' states, so its weight in the filled states and at the Fermi level can be too high."], "structure": {"cell": {"a": 5.946, "b": 6.205, "c": 10.548, "beta": 123.86}, "sites": [["Sc", "4e", 0.1372, 0.0341, 0.2425], ["Sc", "4e", 0.2436, 0.7011, 0.0558], ["Sc", "4e", 0.3562, 0.1891, 0.0528], ["Ni", "4e", 0.2771, 0.0672, 0.7532], ["N", "2a", 0, 0, 0]], "relaxed_in": "r²SCAN", "starting_structure": "a calculated one from the Alexandria database"}, "values": {"filled_shells": {"Sc 3d": {"electrons_per_atom": 1.8, "centre_eV": -1.58, "lower_mark_eV": -4.0, "upper_mark_eV": -0.2}, "Ni 3d": {"electrons_per_atom": 8.8, "centre_eV": -2.12, "lower_mark_eV": -2.5, "upper_mark_eV": -1.6}, "N 2p": {"electrons_per_atom": 4.3, "centre_eV": -4.26, "lower_mark_eV": -4.9, "upper_mark_eV": -2.5}}, "states_at_the_fermi_level_per_eV_per_atom": 1.06, "mean_states_per_eV_per_atom_in_ranges_from_the_fermi_level": {"−1.5 to 0 eV": 0.7, "−0.3 to 0 eV": 0.89, "0 to 0.3 eV": 0.95, "0 to 1.5 eV": 0.94}, "shares_at_the_fermi_level_percent": {"Sc 3d": 72, "Ni 3d": 8, "N 2p": 1, "the rest": 19}, "states_at_the_fermi_level_per_eV_per_atom_of_its_element": {"Sc 3d": 1.15, "Ni 3d": 0.37, "N 2p": 0.061}}, "ground_state": {"method": "r²SCAN", "program": "our DFT code", "energy_above_hull_meV_per_atom": 21, "magnetic_order": "none"}, "notes_on_the_results": {"notes": ["Within 1.5 eV of the Fermi level the density of states, per eV and atom and averaged over about 0.1 eV, is highest (1.62) at +1.35 eV. Within 1.5 eV of the Fermi level it is lowest (0.23) at +0.45 eV."]}, "run_times": {"this_property": ["Our DFT code, r²SCAN single point with density of states (18 atoms, 144 k-points, 968-point k-mesh for the density of states): 85 s on 16 vCPUs (AMD EPYC)."]}}